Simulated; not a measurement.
{"series": "Fluorite oxides with 1 Sr on cation sites and 2 Ta on cation sites, in a cell of 32 formula units, stress-free", "what_changes": "the host", "about": "These values are gathered from the members' own records, and the series may have further members that aren't given here. A pair of members is compared in the methods that have both. The methods disagree on it if two put it in opposite orders, each by more than any stated margin, and it's otherwise too close to tell if one is within that margin. Signs are counted likewise. A percentage is null where the mean size is within the margin. Agreement between methods doesn't show that they're right.", "quantities": [{"quantity": "the monoclinic (P2₁/c) phase's energy over the polar phase's, in meV per formula unit", "methods_and_checks": ["DFT, from structures that the learned potential PET-MAD proposed. Each semilocal functional has its own relaxations, and any other method is a single point on those of r²SCAN+rVV10. The nearest checks against measurements follow, for r²SCAN+rVV10. The tetragonal phase's energy over the monoclinic's at 0 K, against the heats of that change in hot HfO2 and ZrO2: 28% too high on 2 values (mark 30%); the change is 98% off. This missed our marks. Whether the dopants with which one lab found a high remanent polarisation (Y, La, Sr, Ba, Nd, Sm and Er) favour polar over monoclinic HfO2, at 6.25%, more than those with a low one (Al, Ga, In, Mg, Co and Ni): 42 of 42 pairs go the right way. This met our marks. The order within either group wasn't tested. Which way HfO2's phases move with more Y, Sr, Ba, Mg or Ce, against experiment: 5 of 6 go the right way. This met our marks. The wrong one is Mg's."], "members": [{"member": "Hf0.5Zr0.5O2", "r²SCAN+rVV10": -33.7, "r²SCAN": -49.5, "PBEsol": -50.9, "LDA": -38.9, "HSE06": -59.3}, {"member": "HfO2", "r²SCAN+rVV10": -38.1, "r²SCAN": -54.6, "PBEsol": -54.5, "LDA": -43.4, "HSE06": -62.5}, {"member": "ZrO2", "r²SCAN+rVV10": -29.1, "r²SCAN": -44.2, "PBEsol": -47.0, "LDA": -34.4, "HSE06": -55.4}], "agreement": {"margin": 2.0, "all methods": {"on_each_member's_sign": {"agree": 3, "disagree": 0}, "on_each_pair's_order": {"agree": 3, "disagree": 0}}, "r²SCAN against r²SCAN+rVV10": {"on_each_member's_sign": {"agree": 3, "disagree": 0}, "on_each_pair's_order": {"agree": 3, "disagree": 0}, "mean_difference": -15.8, "mean_absolute_difference_as_percent_of_the_mean_size": 47.0, "mean_absolute_difference_in_changes_between_members_as_percent_of_their_mean_size": 15.6}, "PBEsol against r²SCAN+rVV10": {"on_each_member's_sign": {"agree": 3, "disagree": 0}, "on_each_pair's_order": {"agree": 3, "disagree": 0}, "mean_difference": -17.2, "mean_absolute_difference_as_percent_of_the_mean_size": 51.0, "mean_absolute_difference_in_changes_between_members_as_percent_of_their_mean_size": 16.7}, "LDA against r²SCAN+rVV10": {"on_each_member's_sign": {"agree": 3, "disagree": 0}, "on_each_pair's_order": {"agree": 3, "disagree": 0}, "mean_difference": -5.27, "mean_absolute_difference_as_percent_of_the_mean_size": 15.7, "mean_absolute_difference_in_changes_between_members_as_percent_of_their_mean_size": 1.1}, "HSE06 against r²SCAN+rVV10": {"on_each_member's_sign": {"agree": 3, "disagree": 0}, "on_each_pair's_order": {"agree": 3, "disagree": 0}, "mean_difference": -25.4, "mean_absolute_difference_as_percent_of_the_mean_size": 75.6, "mean_absolute_difference_in_changes_between_members_as_percent_of_their_mean_size": 21.1}}}, {"quantity": "the tetragonal (P4₂/nmc) phase's energy over the polar phase's, in meV per formula unit", "methods_and_checks": ["DFT, from structures that the learned potential PET-MAD proposed. Each semilocal functional has its own relaxations, and any other method is a single point on those of r²SCAN+rVV10. The nearest checks against measurements follow, for r²SCAN+rVV10. The tetragonal phase's energy over the monoclinic's at 0 K, against the heats of that change in hot HfO2 and ZrO2: 28% too high on 2 values (mark 30%); the change is 98% off. This missed our marks. Whether the dopants with which one lab found a high remanent polarisation (Y, La, Sr, Ba, Nd, Sm and Er) favour polar over monoclinic HfO2, at 6.25%, more than those with a low one (Al, Ga, In, Mg, Co and Ni): 42 of 42 pairs go the right way. This met our marks. The order within either group wasn't tested. Which way HfO2's phases move with more Y, Sr, Ba, Mg or Ce, against experiment: 5 of 6 go the right way. This met our marks. The wrong one is Mg's."], "members": [{"member": "Hf0.5Zr0.5O2", "note": "Its own record lists a doubt. The cell that is listed as tetragonal is so only on average. It has distorted with the cell's own period, and only 41% of the Hf and Zr that could have eight bonds keep them. An undistorted tetragonal phase would lie higher.", "r²SCAN+rVV10": 34.0, "r²SCAN": 35.0, "PBEsol": 32.6, "LDA": 26.3, "HSE06": 33.7}, {"member": "HfO2", "note": "Its own record lists a doubt. The cell that is listed as tetragonal is so only on average. It has distorted with the cell's own period, and only 34% of the Hf and Zr that could have eight bonds keep them. An undistorted tetragonal phase would lie higher.", "r²SCAN+rVV10": 48.2, "r²SCAN": 48.7, "PBEsol": 44.6, "LDA": 40.9, "HSE06": 44.0}, {"member": "ZrO2", "r²SCAN+rVV10": 21.2, "r²SCAN": 23.2, "PBEsol": 21.3, "LDA": -0.7, "HSE06": 25.3}], "agreement": {"margin": 2.0, "all methods": {"on_each_member's_sign": {"agree": 2, "disagree": 0, "too_close_to_tell": 1}, "on_each_pair's_order": {"agree": 3, "disagree": 0}}, "r²SCAN against r²SCAN+rVV10": {"on_each_member's_sign": {"agree": 3, "disagree": 0}, "on_each_pair's_order": {"agree": 3, "disagree": 0}, "mean_difference": 1.17, "mean_absolute_difference_as_percent_of_the_mean_size": 3.4, "mean_absolute_difference_in_changes_between_members_as_percent_of_their_mean_size": 5.6}, "PBEsol against r²SCAN+rVV10": {"on_each_member's_sign": {"agree": 3, "disagree": 0}, "on_each_pair's_order": {"agree": 3, "disagree": 0}, "mean_difference": -1.63, "mean_absolute_difference_as_percent_of_the_mean_size": 4.9, "mean_absolute_difference_in_changes_between_members_as_percent_of_their_mean_size": 13.7}, "LDA against r²SCAN+rVV10": {"on_each_member's_sign": {"agree": 2, "disagree": 0, "too_close_to_tell": 1}, "on_each_pair's_order": {"agree": 3, "disagree": 0}, "mean_difference": -12.3, "mean_absolute_difference_as_percent_of_the_mean_size": 35.7, "mean_absolute_difference_in_changes_between_members_as_percent_of_their_mean_size": 54.1}, "HSE06 against r²SCAN+rVV10": {"on_each_member's_sign": {"agree": 3, "disagree": 0}, "on_each_pair's_order": {"agree": 3, "disagree": 0}, "mean_difference": -0.133, "mean_absolute_difference_as_percent_of_the_mean_size": 8.3, "mean_absolute_difference_in_changes_between_members_as_percent_of_their_mean_size": 30.7}}}, {"quantity": "the polar phase's gap, in eV", "methods_and_checks": ["DFT, from structures that the learned potential PET-MAD proposed. Each semilocal functional has its own relaxations, and any other method is a single point on those of r²SCAN+rVV10. The gap counts a defect's level. The nearest checks against measurements follow. The HSE06 gap, against a film of Hf0.5Zr0.5O2: 6% too high on 1 value (mark 10%). This met our marks."], "members": [{"member": "Hf0.5Zr0.5O2", "r²SCAN+rVV10": 4.11, "r²SCAN": 4.13, "PBEsol": 3.62, "LDA": 3.61, "HSE06": 5.25}, {"member": "HfO2", "r²SCAN+rVV10": 4.14, "r²SCAN": 4.16, "PBEsol": 3.65, "LDA": 3.64, "HSE06": 5.29}, {"member": "ZrO2", "r²SCAN+rVV10": 4.1, "r²SCAN": 4.11, "PBEsol": 3.6, "LDA": 3.59, "HSE06": 5.22}], "agreement": {"margin": 0.03, "all methods": {"on_each_member's_sign": {"agree": 3, "disagree": 0}, "on_each_pair's_order": {"agree": 1, "disagree": 0, "too_close_to_tell": 2}}, "r²SCAN against r²SCAN+rVV10": {"on_each_member's_sign": {"agree": 3, "disagree": 0}, "on_each_pair's_order": {"agree": 1, "disagree": 0, "too_close_to_tell": 2}, "mean_difference": 0.0167, "mean_absolute_difference_as_percent_of_the_mean_size": 0.4, "mean_absolute_difference_in_changes_between_members_as_percent_of_their_mean_size": null}, "PBEsol against r²SCAN+rVV10": {"on_each_member's_sign": {"agree": 3, "disagree": 0}, "on_each_pair's_order": {"agree": 1, "disagree": 0, "too_close_to_tell": 2}, "mean_difference": -0.493, "mean_absolute_difference_as_percent_of_the_mean_size": 12.0, "mean_absolute_difference_in_changes_between_members_as_percent_of_their_mean_size": null}, "LDA against r²SCAN+rVV10": {"on_each_member's_sign": {"agree": 3, "disagree": 0}, "on_each_pair's_order": {"agree": 1, "disagree": 0, "too_close_to_tell": 2}, "mean_difference": -0.503, "mean_absolute_difference_as_percent_of_the_mean_size": 12.2, "mean_absolute_difference_in_changes_between_members_as_percent_of_their_mean_size": null}, "HSE06 against r²SCAN+rVV10": {"on_each_member's_sign": {"agree": 3, "disagree": 0}, "on_each_pair's_order": {"agree": 1, "disagree": 0, "too_close_to_tell": 2}, "mean_difference": 1.14, "mean_absolute_difference_as_percent_of_the_mean_size": 27.6, "mean_absolute_difference_in_changes_between_members_as_percent_of_their_mean_size": null}}}, {"quantity": "the barrier to uniform reversal by the tetragonal structure, in meV per formula unit", "methods_and_checks": ["DFT, from structures that the learned potential PET-MAD proposed. Each semilocal functional has its own relaxations, and any other method is a single point on those of r²SCAN+rVV10. A barrier is its top over the starting state, so it leaves out the larger climb from any lower structure on the way. Barriers have no measured values. The nearest checks against measurements follow, for r²SCAN+rVV10. The steepest slope of a uniform reversal's energy against its polarisation, on the route where it's least, against the coercive fields along c of (111) HfO2 films with Ce, Y or Zr: 7.7 times as large on 5 values (mark 50%). This missed our marks. Films switch by nuclei and moving walls."], "members": [{"member": "Hf0.5Zr0.5O2", "r²SCAN+rVV10": 52.6, "r²SCAN": 50.8, "PBEsol": 50.3, "LDA": 48.2, "HSE06": 48.9}, {"member": "HfO2", "r²SCAN+rVV10": 71.3, "r²SCAN": 69.2, "PBEsol": 66.6, "LDA": 66.0, "HSE06": 65.0}, {"member": "ZrO2", "r²SCAN+rVV10": 36.8, "r²SCAN": 34.8, "PBEsol": 36.5, "LDA": 34.1, "HSE06": 34.9}], "agreement": {"margin": 2.0, "all methods": {"on_each_member's_sign": {"agree": 3, "disagree": 0}, "on_each_pair's_order": {"agree": 3, "disagree": 0}}, "r²SCAN against r²SCAN+rVV10": {"on_each_member's_sign": {"agree": 3, "disagree": 0}, "on_each_pair's_order": {"agree": 3, "disagree": 0}, "mean_difference": -1.97, "mean_absolute_difference_as_percent_of_the_mean_size": 3.7, "mean_absolute_difference_in_changes_between_members_as_percent_of_their_mean_size": 0.9}, "PBEsol against r²SCAN+rVV10": {"on_each_member's_sign": {"agree": 3, "disagree": 0}, "on_each_pair's_order": {"agree": 3, "disagree": 0}, "mean_difference": -2.43, "mean_absolute_difference_as_percent_of_the_mean_size": 4.5, "mean_absolute_difference_in_changes_between_members_as_percent_of_their_mean_size": 12.8}, "LDA against r²SCAN+rVV10": {"on_each_member's_sign": {"agree": 3, "disagree": 0}, "on_each_pair's_order": {"agree": 3, "disagree": 0}, "mean_difference": -4.13, "mean_absolute_difference_as_percent_of_the_mean_size": 7.7, "mean_absolute_difference_in_changes_between_members_as_percent_of_their_mean_size": 7.5}, "HSE06 against r²SCAN+rVV10": {"on_each_member's_sign": {"agree": 3, "disagree": 0}, "on_each_pair's_order": {"agree": 3, "disagree": 0}, "mean_difference": -3.97, "mean_absolute_difference_as_percent_of_the_mean_size": 7.4, "mean_absolute_difference_in_changes_between_members_as_percent_of_their_mean_size": 12.8}}}, {"quantity": "the barrier to uniform reversal across the cation planes, in meV per formula unit", "methods_and_checks": ["DFT, from structures that the learned potential PET-MAD proposed. Each semilocal functional has its own relaxations, and any other method is a single point on those of r²SCAN+rVV10. A barrier is its top over the starting state, so it leaves out the larger climb from any lower structure on the way. Barriers have no measured values. The nearest checks against measurements follow, for r²SCAN+rVV10. The steepest slope of a uniform reversal's energy against its polarisation, on the route where it's least, against the coercive fields along c of (111) HfO2 films with Ce, Y or Zr: 7.7 times as large on 5 values (mark 50%). This missed our marks. Films switch by nuclei and moving walls."], "members": [{"member": "Hf0.5Zr0.5O2", "r²SCAN+rVV10": 139.8, "r²SCAN": 151.3, "PBEsol": 140.9, "LDA": 138.5, "HSE06": 169.6}, {"member": "HfO2", "r²SCAN+rVV10": 158.3, "r²SCAN": 170.4, "PBEsol": 157.6, "LDA": 154.8, "HSE06": 186.5}, {"member": "ZrO2", "r²SCAN+rVV10": 125.8, "r²SCAN": 137.3, "PBEsol": 128.4, "LDA": 126.1, "HSE06": 157.0}], "agreement": {"margin": 2.0, "all methods": {"on_each_member's_sign": {"agree": 3, "disagree": 0}, "on_each_pair's_order": {"agree": 3, "disagree": 0}}, "r²SCAN against r²SCAN+rVV10": {"on_each_member's_sign": {"agree": 3, "disagree": 0}, "on_each_pair's_order": {"agree": 3, "disagree": 0}, "mean_difference": 11.7, "mean_absolute_difference_as_percent_of_the_mean_size": 8.3, "mean_absolute_difference_in_changes_between_members_as_percent_of_their_mean_size": 1.8}, "PBEsol against r²SCAN+rVV10": {"on_each_member's_sign": {"agree": 3, "disagree": 0}, "on_each_pair's_order": {"agree": 3, "disagree": 0}, "mean_difference": 1.0, "mean_absolute_difference_as_percent_of_the_mean_size": 1.0, "mean_absolute_difference_in_changes_between_members_as_percent_of_their_mean_size": 10.2}, "LDA against r²SCAN+rVV10": {"on_each_member's_sign": {"agree": 3, "disagree": 0}, "on_each_pair's_order": {"agree": 3, "disagree": 0}, "mean_difference": -1.5, "mean_absolute_difference_as_percent_of_the_mean_size": 1.2, "mean_absolute_difference_in_changes_between_members_as_percent_of_their_mean_size": 11.7}, "HSE06 against r²SCAN+rVV10": {"on_each_member's_sign": {"agree": 3, "disagree": 0}, "on_each_pair's_order": {"agree": 3, "disagree": 0}, "mean_difference": 29.7, "mean_absolute_difference_as_percent_of_the_mean_size": 21.0, "mean_absolute_difference_in_changes_between_members_as_percent_of_their_mean_size": 9.2}}}, {"quantity": "the barrier on the lowest free path found, in meV per formula unit", "methods_and_checks": ["DFT, from structures that the learned potential PET-MAD proposed. Each semilocal functional has its own relaxations, and any other method is a single point on those of r²SCAN+rVV10. A barrier is its top over the starting state, so it leaves out the larger climb from any lower structure on the way. On a free path the rows of atoms needn't reverse in step, so its barrier depends on the cell's size. The main method is r²SCAN+rVV10. The other methods have only the saddle that is highest in the main one. Barriers have no measured values. The nearest checks against measurements follow, for r²SCAN+rVV10. The steepest slope of a uniform reversal's energy against its polarisation, on the route where it's least, against the coercive fields along c of (111) HfO2 films with Ce, Y or Zr: 7.7 times as large on 5 values (mark 50%). This missed our marks. Films switch by nuclei and moving walls."], "members": [{"member": "Hf0.5Zr0.5O2", "r²SCAN+rVV10": 47.7, "r²SCAN": 44.4, "PBEsol": 45.6, "LDA": 42.2, "HSE06": 44.0}, {"member": "HfO2", "r²SCAN+rVV10": 58.5, "PBEsol": 57.3, "LDA": 57.1}, {"member": "ZrO2", "r²SCAN+rVV10": 32.1, "r²SCAN": 30.1, "PBEsol": 32.1, "LDA": 28.2, "HSE06": 29.9}]}, {"quantity": "the polarisation that reverses by the tetragonal structure, in μC/cm²", "methods_and_checks": ["DFT, from structures that the learned potential PET-MAD proposed. Each semilocal functional has its own relaxations, and any other method is a single point on those of r²SCAN+rVV10. The nearest checks against measurements follow, for r²SCAN+rVV10. The polarisation by the tetragonal route, against spontaneous ones inferred from Y-doped HfO2 films: 12% off on 3 values (mark 20%). This met our marks. That polarisation, against √3 times the remanent one of (111) HfO2 films with Ce, Y or Zr: 2.1 times as large on 5 values (mark 20%); the changes are 46% off; 2 of 2 go the right way. This missed our marks. A remanent value counts only the part of a film that is polar and switches."], "members": [{"member": "Hf0.5Zr0.5O2", "r²SCAN+rVV10": 53.8, "r²SCAN": 51.7, "PBEsol": 54.3, "LDA": 56.8}, {"member": "HfO2", "r²SCAN+rVV10": 53.9, "r²SCAN": 51.7, "PBEsol": 54.1, "LDA": 56.7}, {"member": "ZrO2", "r²SCAN+rVV10": 53.5, "r²SCAN": 51.3, "PBEsol": 54.2, "LDA": 56.5}], "agreement": {"margin": 0.3, "all methods": {"on_each_member's_sign": {"agree": 3, "disagree": 0}, "on_each_pair's_order": {"agree": 0, "disagree": 0, "too_close_to_tell": 3}}, "r²SCAN against r²SCAN+rVV10": {"on_each_member's_sign": {"agree": 3, "disagree": 0}, "on_each_pair's_order": {"agree": 1, "disagree": 0, "too_close_to_tell": 2}, "mean_difference": -2.17, "mean_absolute_difference_as_percent_of_the_mean_size": 4.0, "mean_absolute_difference_in_changes_between_members_as_percent_of_their_mean_size": null}, "PBEsol against r²SCAN+rVV10": {"on_each_member's_sign": {"agree": 3, "disagree": 0}, "on_each_pair's_order": {"agree": 0, "disagree": 0, "too_close_to_tell": 3}, "mean_difference": 0.467, "mean_absolute_difference_as_percent_of_the_mean_size": 0.9, "mean_absolute_difference_in_changes_between_members_as_percent_of_their_mean_size": null}, "LDA against r²SCAN+rVV10": {"on_each_member's_sign": {"agree": 3, "disagree": 0}, "on_each_pair's_order": {"agree": 0, "disagree": 0, "too_close_to_tell": 3}, "mean_difference": 2.93, "mean_absolute_difference_as_percent_of_the_mean_size": 5.5, "mean_absolute_difference_in_changes_between_members_as_percent_of_their_mean_size": null}}}, {"quantity": "the polarisation that reverses across the cation planes, in μC/cm²", "methods_and_checks": ["DFT, from structures that the learned potential PET-MAD proposed. Each semilocal functional has its own relaxations, and any other method is a single point on those of r²SCAN+rVV10. The nearest checks against measurements follow, for r²SCAN+rVV10. The polarisation by the tetragonal route, against spontaneous ones inferred from Y-doped HfO2 films: 12% off on 3 values (mark 20%). This met our marks. That polarisation, against √3 times the remanent one of (111) HfO2 films with Ce, Y or Zr: 2.1 times as large on 5 values (mark 20%); the changes are 46% off; 2 of 2 go the right way. This missed our marks. A remanent value counts only the part of a film that is polar and switches."], "members": [{"member": "Hf0.5Zr0.5O2", "r²SCAN+rVV10": 66.9, "r²SCAN": 68.4, "PBEsol": 66.8, "LDA": 66.3}, {"member": "HfO2", "r²SCAN": 69.2, "PBEsol": 67.6, "LDA": 67.2}, {"member": "ZrO2", "r²SCAN+rVV10": 66.4, "r²SCAN": 67.9, "PBEsol": 66.2, "LDA": 65.9}]}]}